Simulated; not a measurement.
{"material": "amorphous Si₇₂Al₂₈ oxide", "family": "silicate glasses and oxynitrides", "design": {"base": "Si", "second": "Al", "second_percent": 28, "third": null, "third_percent": 0, "fourth": null, "fourth_percent": 0, "nitrogen": 0}, "nominal_atomic_percent": {"Al": 9.79, "O": 65.03, "Si": 25.17}, "method": "One cell of this glass, which learned potentials quenched from the melt and DFT then relaxed. One cell's values scatter about the glass's. Springs kept the hot anions from pairing. So fast a quench leaves more disorder than a real glass has, and the composition may really crystallise or unmix. VASP then calculated the cells in r²SCAN+rVV10 at one k-point, without spin. A cell counts as relaxed if no force is over 0.15 eV/Å. A learned potential proposes how the ions follow a strain or a field, and directions in which it slides are pinned. That can leave one cell's modulus a fifth too high. The moduli are Voigt's averages, an upper bound. Neighbours are counted within 1.32 times the cation's usual distance to its three nearest anions, and their means are over the cations. The mean bond length averages each kind of bond's median. The formation energy is from the elements' crystals and molecules, whose runs had their own cutoff and k-meshes, with no correction. The electrons' responses are plain r²SCAN's. The spectrum is of independent electrons on a finer mesh, with the empty bands raised by HSE06's shift. Tauc's line is fitted where α is 30,000 to 200,000 per cm, and no gap is given where it ends well below the cells' lowest transitions. The index is at 633 nm, from ε∞ in a finite field, with that spectrum's dispersion.", "check_against_measurements": {"summary": "Against measurements on dense films and bulk glasses of oxides and oxynitrides, this method's mean error, and its root-mean-square error in a change, were: density 1% low and 5% (45 cases); Young's modulus 18% low and 21% (29 cases); index 1% high and 3% (34 cases); dielectric constant κ 3% low and 37% (76 cases); Tauc gap 13% low and 23% (31 cases, and 1 with no value). Over amorphous materials of all sorts, they were 1% high and 2% for 50 bond lengths, and 1% high and 13% for 53 coordination numbers. No formation energy or thermal conductivity was compared.", "properties": {"density": {"bar": "met", "least_change_taken_as_resolved": "12%"}, "Young's modulus": {"bar": "missed, with an error in a change of 21% (23% among films), against a bar of 11% and 64% for predicting no change", "least_change_taken_as_resolved": "26%"}, "refractive index": {"bar": "missed, with an error in a change of 4.1% among films, against a bar of 3.5% and 19% for predicting no change", "least_change_taken_as_resolved": "7%"}, "dielectric constant κ": {"bar": "missed, with an error in a change of 37% (45% among films), against a bar of 15% and 90% for predicting no change", "least_change_taken_as_resolved": "57%"}, "Tauc gap": {"bar": "missed, with an error in a change of 23%, against a bar of 9% and 39% for predicting no change", "least_change_taken_as_resolved": "26%"}, "mean bond length": {"bar": "missed, with an error in a change of 2.7% among films, against a bar of 2% and 22% for predicting no change", "least_change_taken_as_resolved": "4%"}, "mean coordination number": {"bar": "missed, with an error in a change of 13% (15% among films), against a bar of 10% and 69% for predicting no change", "least_change_taken_as_resolved": "17%"}}}, "atoms_in_the_cell": {"Al": 10, "O": 67, "Si": 26}, "density_g_per_cm3": 2.467, "youngs_modulus_gpa": 73.226, "mean_coordination": 3.972, "mean_bond_length_angstrom": 1.65, "formation_energy_ev_per_atom": -3.005, "bulk_modulus_gpa": 49.846, "shear_modulus_gpa": 29.17, "failures": [], "structure_from_the_learned_potential": {"cubic_cell_side_angstrom": 11.195, "positions_angstrom": {"Al": [[8.841, 1.274, 6.186], [6.338, 8.686, 9.421], [8.445, 9.401, 6.834], [8.052, 0.097, 10.87], [8.739, 7.574, 4.878], [7.878, 3.253, 4.134], [10.988, 8.71, 1.746], [4.568, 10.175, 4.597], [5.893, 1.891, 5.108], [11.009, 1.856, 10.541]], "O": [[7.21, 5.052, 10.578], [4.447, 5.554, 4.486], [6.689, 1.993, 3.419], [9.718, 0.555, 10.126], [0.308, 4.189, 2.553], [2.226, 8.707, 7.821], [5.666, 3.047, 9.778], [5.839, 9.143, 4.073], [9.89, 6.353, 5.133], [0.973, 5.663, 9.528], [5.108, 8.22, 10.536], [2.398, 9.956, 10.088], [7.563, 2.337, 5.684], [7.726, 7.359, 3.564], [11.157, 3.265, 9.572], [6.929, 3.136, 1.011], [5.67, 1.247, 7.848], [0.661, 7.315, 1.481], [2.352, 6.624, 3.399], [7.746, 7.823, 6.375], [2.418, 5.495, 0.99], [10.892, 2.487, 1.058], [7.511, 9.277, 1.975], [8.165, 7.131, 0.6], [0.393, 8.184, 9.653], [3.133, 7.977, 1.198], [9.796, 9.261, 0.68], [0.421, 10.558, 8.517], [5.033, 3.296, 5.556], [2.853, 0.231, 1.017], [1.982, 4.652, 5.168], [7.622, 9.497, 10.571], [4.006, 0.09, 3.406], [1.841, 3.891, 7.738], [9.875, 1.57, 4.816], [10.806, 4.307, 6.445], [9.812, 1.064, 7.587], [3.992, 0.909, 9.884], [7.719, 11.009, 6.486], [9.505, 4.832, 0.724], [8.512, 5.481, 7.23], [6.695, 0.678, 10.045], [10.993, 9.386, 3.271], [0.478, 11.005, 5.203], [0.897, 8.503, 5.553], [9.557, 9.202, 5.387], [7.937, 0.766, 1.277], [6.945, 7.222, 8.695], [9.599, 6.328, 9.84], [4.901, 9.898, 1.299], [5.977, 5.715, 6.633], [6.986, 4.686, 4.439], [2.578, 3.76, 10.216], [10.78, 6.741, 7.58], [3.378, 9.498, 5.598], [1.094, 2.277, 5.789], [2.499, 2.988, 1.516], [0.919, 1.634, 3.273], [5.407, 0.222, 5.653], [5.247, 1.247, 1.393], [1.328, 1.118, 10.409], [9.174, 9.753, 8.341], [4.7, 4.388, 0.523], [9.021, 3.397, 2.892], [5.587, 7.509, 1.932], [2.864, 6.931, 6.015], [6.097, 9.751, 7.98]], "Si": [[10.068, 3.85, 1.83], [11.119, 9.542, 4.847], [2.16, 6.838, 1.807], [1.161, 3.811, 6.279], [0.275, 1.351, 4.761], [6.741, 1.719, 1.777], [4.231, 0.062, 1.831], [7.225, 6.487, 7.312], [5.629, 4.792, 5.3], [8.594, 5.804, 10.985], [6.157, 11.095, 7.114], [2.659, 0.288, 10.603], [8.278, 8.727, 0.682], [10.089, 11.054, 8.596], [3.101, 4.155, 0.49], [1.364, 9.328, 9.017], [6.596, 8.306, 2.942], [11.027, 6.735, 9.184], [2.377, 8.449, 6.235], [4.67, 8.354, 0.872], [6.12, 3.934, 11.057], [10.006, 5.702, 6.59], [5.457, 1.477, 9.46], [1.048, 2.776, 2.161], [2.905, 5.927, 4.754], [1.304, 4.1, 9.254]]}}, "structure_relaxed_by_dft": {"cubic_cell_side_angstrom": 11.173, "positions_angstrom": {"Al": [[8.815, 1.268, 6.173], [6.32, 8.668, 9.404], [8.439, 9.373, 6.817], [8.047, 0.096, 10.848], [8.728, 7.553, 4.851], [7.867, 3.238, 4.133], [10.965, 8.706, 1.724], [4.553, 10.152, 4.592], [5.863, 1.881, 5.082], [10.978, 1.862, 10.518]], "O": [[7.206, 5.051, 10.547], [4.439, 5.547, 4.46], [6.673, 1.992, 3.409], [9.701, 0.556, 10.103], [0.322, 4.186, 2.568], [2.222, 8.678, 7.811], [5.666, 3.051, 9.751], [5.809, 9.104, 4.069], [9.882, 6.338, 5.112], [0.983, 5.661, 9.514], [5.08, 8.205, 10.507], [2.398, 9.942, 10.077], [7.532, 2.323, 5.677], [7.697, 7.317, 3.556], [11.127, 3.268, 9.546], [6.932, 3.134, 1.001], [5.658, 1.245, 7.825], [0.628, 7.287, 1.475], [2.331, 6.623, 3.399], [7.739, 7.801, 6.354], [2.414, 5.488, 0.994], [10.88, 2.493, 1.059], [7.489, 9.257, 1.985], [8.16, 7.12, 0.617], [0.389, 8.181, 9.648], [3.1, 7.981, 1.206], [9.768, 9.274, 0.676], [0.43, 10.539, 8.485], [5.01, 3.289, 5.543], [2.838, 0.246, 1.024], [1.981, 4.621, 5.141], [7.591, 9.48, 10.552], [4.006, 0.102, 3.404], [1.851, 3.886, 7.725], [9.85, 1.57, 4.808], [10.79, 4.294, 6.44], [9.79, 1.057, 7.566], [3.989, 0.913, 9.868], [7.705, 10.976, 6.476], [9.501, 4.827, 0.722], [8.5, 5.469, 7.217], [6.699, 0.687, 10.017], [10.989, 9.372, 3.25], [0.478, 10.977, 5.201], [0.884, 8.474, 5.549], [9.536, 9.179, 5.365], [7.936, 0.759, 1.28], [6.938, 7.209, 8.683], [9.583, 6.327, 9.817], [4.886, 9.885, 1.294], [5.959, 5.706, 6.619], [6.975, 4.672, 4.429], [2.57, 3.743, 10.208], [10.77, 6.735, 7.562], [3.362, 9.461, 5.578], [1.098, 2.258, 5.788], [2.516, 2.985, 1.533], [0.923, 1.624, 3.27], [5.399, 0.213, 5.636], [5.241, 1.253, 1.377], [1.315, 1.121, 10.389], [9.161, 9.721, 8.329], [4.701, 4.388, 0.525], [9.012, 3.394, 2.898], [5.561, 7.488, 1.917], [2.848, 6.894, 6.015], [6.065, 9.724, 7.964]], "Si": [[10.059, 3.852, 1.837], [11.098, 9.518, 4.83], [2.134, 6.83, 1.806], [1.166, 3.794, 6.268], [0.275, 1.343, 4.755], [6.737, 1.718, 1.768], [4.223, 0.074, 1.827], [7.21, 6.475, 7.296], [5.614, 4.783, 5.284], [8.586, 5.799, 10.966], [6.141, 11.067, 7.099], [2.651, 0.299, 10.586], [8.254, 8.715, 0.685], [10.075, 11.027, 8.578], [3.103, 4.15, 0.497], [1.368, 9.313, 9.004], [6.57, 8.272, 2.935], [11.012, 6.73, 9.168], [2.364, 8.413, 6.227], [4.64, 8.342, 0.865], [6.118, 3.937, 11.031], [9.995, 5.692, 6.573], [5.452, 1.48, 9.438], [1.059, 2.771, 2.165], [2.894, 5.906, 4.739], [1.308, 4.096, 9.24]]}}, "run_times": ["melt and quench on the learned potential PET-MAD-S 1.6, 6 runs (100 to 103 atoms): 3,475 to 5,399 s each on 4 vCPUs (Intel Xeon).", "r²SCAN+rVV10 relaxation in VASP, 6 runs (100 to 103 atoms): 189 to 443 s each on 16 vCPUs (AMD EPYC, Intel Xeon).", "r²SCAN response to a field in VASP, 4 runs (100 to 103 atoms): 688 to 1,279 s each on 16 vCPUs (AMD EPYC, Intel Xeon).", "r²SCAN response to a field in VASP (again, by damped steps, as the Born charges had missed their sum rule), 2 runs (100 to 103 atoms): 985 to 1,087 s each on 16 vCPUs (Intel Xeon).", "r²SCAN+rVV10 force constants in VASP, 4 runs (100 to 103 atoms): 359 to 491 s each on 16 vCPUs (Intel Xeon).", "r²SCAN+rVV10 elastic constants in VASP, 6 runs (100 to 103 atoms): 582 to 829 s each on 16 vCPUs (AMD EPYC, Intel Xeon).", "HSE06 levels in VASP, 4 runs (100 to 103 atoms): 112 to 177 s each on 16 vCPUs (AMD EPYC, Intel Xeon).", "r²SCAN optical spectrum in VASP, 4 runs (100 to 103 atoms): 331 to 658 s each on 16 vCPUs (AMD EPYC, Intel Xeon)."]}